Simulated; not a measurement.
{"formula": "LiFeSi2O6", "space_group": "C2/c", "property": "dielectric response", "method": {"name": "r²SCAN+U (U = 2.5 eV on Fe) finite displacements for the vibrations and the Born charges, by forces and Berry phases, and HSE06 perturbation theory for the electronic permittivity, at 0 K, in its magnetic order", "program": "dft", "known_error": "In our tests of this method on magnetic insulators in which HSE06 gave a value, most of them with a U, the electronic permittivity was typically 5% from the measured one (12 crystals, whose mean errors reached 10%), and the static one typically 7% (15, many measured at room temperature, whose mean errors reached 21%)."}, "notes": ["Perturbation theory here doesn't take r²SCAN with spin, so the electronic permittivity is HSE06's, on the same structure.", "The indices and the reflectance, at normal incidence, hold well below the gap and above the vibrations, and the polarisability is by Clausius and Mossotti's relation. A single permittivity is a mean over directions, and the single index and the reflectance follow from the mean electronic permittivity. The principal indices are listed lowest first, and the birefringence is their spread.", "Tensors have x along a and y in the plane of a and b, and a Born tensor is that of the atom at its site's listed position, with a row for each direction of the field. An element's sites are numbered in the structure's order.", "The listed frequencies are harmonic, at Γ and transverse, with each degenerate set given once. Stability away from Γ wasn't calculated.", "The remaining notes are on the crystal's structure and ground state.", "In our tests on oxides, the gap in r²SCAN with a U missed measured ones by 0.5 eV on average, and was about as often too wide as too narrow.", "r²SCAN+U can choose the wrong magnetic order, or give one to a crystal that really has none."], "values": {"static_permittivity": 9.36, "electronic_permittivity": 3.18, "ionic_permittivity": 6.17, "refractive_index": 1.78, "principal_refractive_indices": [1.765, 1.785, 1.802], "birefringence": 0.037, "reflectance_below_the_gap": 0.079, "electronic_polarisability_Å3_per_formula_unit": 10.5, "static_permittivity_tensor": [[8.44, 0, -0.02], [0, 9.91, 0], [-0.02, 0, 9.73]], "electronic_permittivity_tensor": [[3.24, 0, -0.03], [0, 3.19, 0], [-0.03, 0, 3.12]], "born_charges_e": [{"site": "Li", "mean": 1.11, "tensor": [[0.98, 0, -0.05], [0, 1.12, 0], [-0.01, 0, 1.23]]}, {"site": "Fe", "mean": 3.49, "tensor": [[3.58, 0, -0.27], [0, 3.48, 0], [-0.29, 0, 3.42]]}, {"site": "Si", "mean": 3.56, "tensor": [[3.61, -0.75, 0.13], [-0.35, 3.57, -0.3], [0.15, -0.07, 3.51]]}, {"site": "O1", "mean": -2.01, "tensor": [[-2.29, 0.39, -0.33], [0.37, -1.6, -0.24], [-0.27, -0.18, -2.13]]}, {"site": "O2", "mean": -1.97, "tensor": [[-2.01, 1.06, 0.06], [0.94, -2.52, 0.06], [0.03, 0.08, -1.39]]}, {"site": "O3", "mean": -1.88, "tensor": [[-1.58, 0.32, 0.3], [0.28, -1.75, -0.74], [0.23, -0.73, -2.31]]}], "infrared_active_frequencies_cm-1": [80, 171, 214, 244, 264, 284, 286, 288, 321, 355, 371, 377, 400, 402, 434, 445, 492, 541, 552, 635, 780, 849, 869, 997, 1003, 1036, 1091], "permittivity_that_each_adds": [0.1, 0.76, 0.29, 0.56, 0.16, 0.41, 0.56, 0.31, 0.04, 0.08, 0.3, 0.42, 0.05, 0.01, 0.86, 0.14, 0.06, 0.06, 0.05, 0.08, 0.0, 0.03, 0.35, 0.08, 0.19, 0.17, 0.06], "other_optical_frequencies_cm-1": [81, 133, 167, 178, 194, 214, 237, 241, 261, 296, 300, 324, 330, 350, 355, 376, 390, 471, 490, 515, 552, 568, 678, 782, 855, 929, 973, 1020, 1042, 1098], "highest_polar_longitudinal_frequency_cm-1": 1179}, "structure": {"cell": {"a": 9.673, "b": 8.712, "c": 5.302, "beta": 110.26}, "sites": [["Li", "4e", 0, 0.2488, 0.25], ["Fe", "4e", 0, 0.6025, 0.25], ["Si", "8f", 0.2025, 0.0894, 0.7336], ["O", "8f", 0.1169, 0.4145, 0.1498], ["O", "8f", 0.1316, 0.2575, 0.666], ["O", "8f", 0.1441, -0.0044, 0.4506]], "relaxed_in": "r²SCAN+U (U = 2.5 eV on Fe)", "starting_structure": "a measured one from the Crystallography Open Database"}, "ground_state": {"method": "r²SCAN+U", "program": "dft", "energy_above_hull_meV_per_atom": 0, "magnetic_order": "antiferromagnetic"}, "notes_on_the_results": {"notes": ["Of the 6.17 that the ions add to the mean permittivity, 0.86 comes from the vibration at 434 cm⁻¹ (kinetic energy 71% O and 24% Si), 0.76 from that at 171 cm⁻¹ (65% O and 21% Fe) and 0.56 from that at 244 cm⁻¹ (45% Fe, 32% O, 12% Si and 10% Li). The lowest vibration that adds 0.1 or more is at 80 cm⁻¹ (84% O), and adds 0.10. The polar vibrations' mean frequency, weighted by what each adds and taken over inverse squares, is 263 cm⁻¹.", "The lowest optical vibration's kinetic energy is 84% O, and the highest one's 87% O and 13% Si.", "The structure's symmetry forbids piezoelectricity.", "For comparison, the crystal was relaxed again and calculated wholly in PBEsol, with a U of 3.5 eV on Fe. Its volume there is 0.4% larger. Its gap on the k-mesh is then 2.25 eV. That gives a mean electronic permittivity of 3.69 and a static one of 10.6, with the lowest vibration at 69 cm⁻¹. That relaxation, and any run in PBEsol with phonons or Berry phases, count in this record's times, but not in its values."]}, "run_times": {"this_property": ["r²SCAN+U finite-difference Γ-point phonons with their ground state (40 atoms, 45 k-points, spin-polarised): 43 min on 16 vCPUs (Intel Xeon).", "r²SCAN+U single point with Berry-phase polarisation, 31 runs (40 atoms, 96 k-points, spin-polarised): 20 s to 2.7 min each on 16 vCPUs, summing to 45 min.", "HSE06 single point (40 atoms, 12 k-points, spin-polarised): 78 s on 16 vCPUs (Intel Xeon).", "HSE06 DFPT permittivity and Born charges with their ground state (40 atoms, 12 k-points, further k-points of its own for the field's response, spin-polarised): 9.6 min on 32 vCPUs (Intel Xeon).", "PBEsol+U single point (40 atoms, 24 k-points, spin-polarised): 26 s on 4 vCPUs (AMD EPYC).", "PBEsol+U single point (40 atoms, 96 k-points, spin-polarised): 19 s on 16 vCPUs (AMD EPYC).", "PBEsol+U relaxation (40 atoms, 24 k-points, spin-polarised, 6 steps): 17 s on 16 vCPUs (AMD EPYC).", "PBEsol+U single point with band energies, 2 runs (40 atoms, 96 k-points, spin-polarised): 37 s (bands at 52 k-points) and 49 s (bands at 67 k-points) on 16 vCPUs (AMD EPYC).", "PBEsol+U DFPT Γ-point phonons, permittivity and Born charges with their ground state (40 atoms, 45 k-points, further k-points of its own for the field's response, spin-polarised): 3.3 min on 16 vCPUs (AMD EPYC).", "Together these used 30 vCPU-hours."]}}